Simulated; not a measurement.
{"material": "amorphous Y₀.₇Ga₀.₃O₀.₉₁N₀.₃₉ on 4H-SiC", "family": "amorphous insulators on GaN and silicon carbide", "design": {"channel": "4H-SiC", "host": "Y", "guest": "Ga", "share": 0.3, "nitrogen": 0.3}, "what": "one periodic stack of amorphous Y₀.₇Ga₀.₃O₀.₉₁N₀.₃₉ and 4H-SiC(0001), with two interfaces", "formula": "Ga13Y31C120H24N20O48Si120", "method": "Quenched from the melt with the learned potential PET-MAD, and partly relaxed in r²SCAN with the channel's inner planes held. The barriers use this stack's line-up, HSE06 edges for the channel, and dielectric-dependent PBE0 edges for the vibrating glass. The channel is two mirrored halves, whose backs are capped with hydrogen and face each other across a gap.", "check_against_measurements": {"summary": "Barriers for holes were compared with 18 photoemission values from three groups, mostly of simple oxides on GaN. A change of insulator within one group's values was 0.63 eV off, against 1.03 eV for predicting no change, but among the metal oxides alone it was hardly better than predicting no change. Barriers for electrons failed the same check (1.6 eV off, no better than no change), and oxynitrides, the interface's own dipole and the other properties are unchecked.", "properties": {"barrier for holes": {"bar": "missed, with an error in a change of 0.63 eV, where 0.5 was allowed and predicting no change gives 1.03", "least_change_taken_as_resolved": "0.65 eV"}}, "failed": {"barrier for electrons": "an error in a change of 1.63 eV, against a bar of 0.50 and 1.60 for predicting no change"}}, "known_limit": "Against 12 measured cases on GaN and SiC, ten of this method's conduction edges were within about 0.8 eV, as often high as low. MgO's was about 3 eV too low, and that of an oxide of Al and Ti 1.5 eV too high. So a change in the barrier for electrons between insulators was no better than predicting none.", "caveats": ["By our own rule, a cell is partly crystallised if its cations' strongest Bragg peak is over half a perfect crystal's. Glassy ones have 0.15 to 0.4 of it, and some lie between.", "The hybrid's gaps of these glasses can miss those of real films by about 2 eV either way. Silica's is 9.9 eV against a measured 8.9 (Afanas'ev and Stesmans, 2000), and MgO's barriers on GaN are 2.3 eV for holes and 0.1 for electrons, against a measured 1.2 and 2.8 (Supardan and colleagues, 2019)."], "quench_ps": 13.8, "partly_crystallised": false, "strongest_bragg_peak_of_the_cations": 0.183, "barriers_ev": {"electrons": -0.1, "holes": 0.899}, "r2scan_gap_at_one_k_point_ev": 1.692, "largest_force_left_ev_angstrom": 0.059, "structure_from_learned_potential": {"lattice_angstrom": [[9.228, 5.328, 0.0], [-9.228, 5.328, 0.0], [0.0, 0.0, 46.834]], "sites_fractional": [["Si", 0.9989, 0.5091, 0.5856], ["Si", 0.1665, 0.8392, 0.5775], ["Si", 0.0106, 0.0096, 0.5864], ["Si", 0.1688, 0.3403, 0.5837], ["Si", 0.3388, 0.672, 0.5865], ["Si", 0.3381, 0.1843, 0.5839], ["Si", 0.5052, 0.509, 0.583], ["Si", 0.6755, 0.8426, 0.587], ["Si", 0.4974, 0.9999, 0.5874], ["Si", 0.6684, 0.3409, 0.5861], ["Si", 0.8335, 0.6716, 0.5856], ["Si", 0.8364, 0.1711, 0.5883], ["C", 0.1713, 0.6727, 0.5723], ["C", 0.335, 0.0091, 0.5731], ["C", 0.1703, 0.1755, 0.5705], ["C", 0.3355, 0.5068, 0.5712], ["C", 0.5038, 0.8382, 0.5731], ["C", 0.5052, 0.342, 0.5704], ["C", 0.6706, 0.6755, 0.5715], ["C", 0.8398, 0.007, 0.5728], ["C", 0.6656, 0.1682, 0.5738], ["C", 0.8343, 0.5058, 0.5715], ["C", 0.0001, 0.8376, 0.5711], ["C", 0.0007, 0.3407, 0.5727], ["Si", 0.1673, 0.6666, 0.5309], ["Si", 0.3345, 0.0023, 0.531], ["Si", 0.1668, 0.1683, 0.5309], ["Si", 0.3337, 0.5013, 0.5311], ["Si", 0.5016, 0.8344, 0.5321], ["Si", 0.5011, 0.335, 0.5308], ["Si", 0.6674, 0.6684, 0.5314], ["Si", 0.8342, 0.0015, 0.5323], ["Si", 0.6668, 0.1664, 0.5326], ["Si", 0.8328, 0.5003, 0.5315], ["Si", 0.9989, 0.8337, 0.5306], ["Si", 0.999, 0.3337, 0.5319], ["C", 0.1667, 0.5, 0.518], ["C", 0.3333, 0.8333, 0.518], ["C", 0.1667, 1.0, 0.518], ["C", 0.3333, 0.3333, 0.518], ["C", 0.5, 0.6667, 0.518], ["C", 0.5, 0.1667, 0.518], ["C", 0.6667, 0.5, 0.518], ["C", 0.8333, 0.8333, 0.518], ["C", 0.6667, 1.0, 0.518], ["C", 0.8333, 0.3333, 0.518], ["C", 0.0, 0.6667, 0.518], ["C", 0.0, 0.1667, 0.518], ["Si", 0.1667, 0.5, 0.4776], ["Si", 0.3333, 0.8333, 0.4776], ["Si", 0.1667, 1.0, 0.4776], ["Si", 0.3333, 0.3333, 0.4776], ["Si", 0.5, 0.6667, 0.4776], ["Si", 0.5, 0.1667, 0.4776], ["Si", 0.6667, 0.5, 0.4776], ["Si", 0.8333, 0.8333, 0.4776], ["Si", 0.6667, 1.0, 0.4776], ["Si", 0.8333, 0.3333, 0.4776], ["Si", 0.0, 0.6667, 0.4776], ["Si", 0.0, 0.1667, 0.4776], ["C", 0.1667, 0.6667, 0.4641], ["C", 0.3333, 0.0, 0.4641], ["C", 0.1667, 0.1667, 0.4641], ["C", 0.3333, 0.5, 0.4641], ["C", 0.5, 0.8333, 0.4641], ["C", 0.5, 0.3333, 0.4641], ["C", 0.6667, 0.6667, 0.4641], ["C", 0.8333, 0.0, 0.4641], ["C", 0.6667, 0.1667, 0.4641], ["C", 0.8333, 0.5, 0.4641], ["C", 0.0, 0.8333, 0.4641], ["C", 0.0, 0.3333, 0.4641], ["Si", 0.1667, 0.6667, 0.4238], ["Si", 0.3333, 0.0, 0.4238], ["Si", 0.1667, 0.1667, 0.4238], ["Si", 0.3333, 0.5, 0.4238], ["Si", 0.5, 0.8333, 0.4238], ["Si", 0.5, 0.3333, 0.4238], ["Si", 0.6667, 0.6667, 0.4238], ["Si", 0.8333, 0.0, 0.4238], ["Si", 0.6667, 0.1667, 0.4238], ["Si", 0.8333, 0.5, 0.4238], ["Si", 0.0, 0.8333, 0.4238], ["Si", 0.0, 0.3333, 0.4238], ["C", 1.0, 0.5, 0.4105], ["C", 0.1667, 0.8333, 0.4105], ["C", 0.0, 0.0, 0.4105], ["C", 0.1667, 0.3333, 0.4105], ["C", 0.3333, 0.6667, 0.4105], ["C", 0.3333, 0.1667, 0.4105], ["C", 0.5, 0.5, 0.4105], ["C", 0.6667, 0.8333, 0.4105], ["C", 0.5, 1.0, 0.4105], ["C", 0.6667, 0.3333, 0.4105], ["C", 0.8333, 0.6667, 0.4105], ["C", 0.8333, 0.1667, 0.4105], ["Si", 1.0, 0.5, 0.3701], ["Si", 0.1667, 0.8333, 0.3701], ["Si", 0.0, 0.0, 0.3701], ["Si", 0.1667, 0.3333, 0.3701], ["Si", 0.3333, 0.6667, 0.3701], ["Si", 0.3333, 0.1667, 0.3701], ["Si", 0.5, 0.5, 0.3701], ["Si", 0.6667, 0.8333, 0.3701], ["Si", 0.5, 1.0, 0.3701], ["Si", 0.6667, 0.3333, 0.3701], ["Si", 0.8333, 0.6667, 0.3701], ["Si", 0.8333, 0.1667, 0.3701], ["C", 0.1667, 0.6667, 0.3566], ["C", 0.3333, 0.0, 0.3566], ["C", 0.1667, 0.1667, 0.3566], ["C", 0.3333, 0.5, 0.3566], ["C", 0.5, 0.8333, 0.3566], ["C", 0.5, 0.3333, 0.3566], ["C", 0.6667, 0.6667, 0.3566], ["C", 0.8333, 0.0, 0.3566], ["C", 0.6667, 0.1667, 0.3566], ["C", 0.8333, 0.5, 0.3566], ["C", 0.0, 0.8333, 0.3566], ["C", 0.0, 0.3333, 0.3566], ["H", 0.1667, 0.6667, 0.3338], ["H", 0.3333, 0.0, 0.3338], ["H", 0.1667, 0.1667, 0.3338], ["H", 0.3333, 0.5, 0.3338], ["H", 0.5, 0.8333, 0.3338], ["H", 0.5, 0.3333, 0.3338], ["H", 0.6667, 0.6667, 0.3338], ["H", 0.8333, 0.0, 0.3338], ["H", 0.6667, 0.1667, 0.3338], ["H", 0.8333, 0.5, 0.3338], ["H", 0.0, 0.8333, 0.3338], ["H", 0.0, 0.3333, 0.3338], ["Si", 0.9976, 0.4947, 0.9985], ["Si", 0.1636, 0.8312, 0.9993], ["Si", 0.9986, 0.9983, 0.9995], ["Si", 0.1668, 0.3321, 0.9993], ["Si", 0.332, 0.6698, 0.997], ["Si", 0.3309, 0.1658, 0.0024], ["Si", 0.4992, 0.4987, 0.999], ["Si", 0.6696, 0.8298, 0.0], ["Si", 0.4953, 0.0046, 0.0006], ["Si", 0.6655, 0.334, 0.9997], ["Si", 0.8342, 0.6651, 0.0024], ["Si", 0.828, 0.1608, 0.0001], ["C", 0.1646, 0.6639, 0.0123], ["C", 0.3289, 0.9977, 0.0142], ["C", 0.1637, 0.1661, 0.0137], ["C", 0.3326, 0.502, 0.012], ["C", 0.5008, 0.8352, 0.0113], ["C", 0.4996, 0.3336, 0.0137], ["C", 0.6648, 0.6635, 0.0138], ["C", 0.8316, 0.9975, 0.0136], ["C", 0.6651, 0.1671, 0.0134], ["C", 0.8335, 0.497, 0.0135], ["C", 0.9999, 0.8336, 0.014], ["C", 0.9975, 0.3289, 0.0125], ["Si", 0.1663, 0.6658, 0.053], ["Si", 0.3323, 0.9991, 0.0542], ["Si", 0.1656, 0.1666, 0.0539], ["Si", 0.333, 0.5006, 0.053], ["Si", 0.4998, 0.8333, 0.053], ["Si", 0.5003, 0.334, 0.0539], ["Si", 0.6659, 0.6661, 0.054], ["Si", 0.8331, 0.9996, 0.0538], ["Si", 0.6665, 0.1669, 0.0538], ["Si", 0.8337, 0.4993, 0.0538], ["Si", 0.0005, 0.8338, 0.0539], ["Si", 0.9998, 0.3328, 0.0533], ["C", 0.1667, 0.5, 0.0671], ["C", 0.3333, 0.8333, 0.0671], ["C", 0.1667, 1.0, 0.0671], ["C", 0.3333, 0.3333, 0.0671], ["C", 0.5, 0.6667, 0.0671], ["C", 0.5, 0.1667, 0.0671], ["C", 0.6667, 0.5, 0.0671], ["C", 0.8333, 0.8333, 0.0671], ["C", 0.6667, 1.0, 0.0671], ["C", 0.8333, 0.3333, 0.0671], ["C", 0.0, 0.6667, 0.0671], ["C", 0.0, 0.1667, 0.0671], ["Si", 0.1667, 0.5, 0.1075], ["Si", 0.3333, 0.8333, 0.1075], ["Si", 0.1667, 1.0, 0.1075], ["Si", 0.3333, 0.3333, 0.1075], ["Si", 0.5, 0.6667, 0.1075], ["Si", 0.5, 0.1667, 0.1075], ["Si", 0.6667, 0.5, 0.1075], ["Si", 0.8333, 0.8333, 0.1075], ["Si", 0.6667, 1.0, 0.1075], ["Si", 0.8333, 0.3333, 0.1075], ["Si", 0.0, 0.6667, 0.1075], ["Si", 0.0, 0.1667, 0.1075], ["C", 0.1667, 0.6667, 0.121], ["C", 0.3333, 0.0, 0.121], ["C", 0.1667, 0.1667, 0.121], ["C", 0.3333, 0.5, 0.121], ["C", 0.5, 0.8333, 0.121], ["C", 0.5, 0.3333, 0.121], ["C", 0.6667, 0.6667, 0.121], ["C", 0.8333, 0.0, 0.121], ["C", 0.6667, 0.1667, 0.121], ["C", 0.8333, 0.5, 0.121], ["C", 0.0, 0.8333, 0.121], ["C", 0.0, 0.3333, 0.121], ["Si", 0.1667, 0.6667, 0.1613], ["Si", 0.3333, 0.0, 0.1613], ["Si", 0.1667, 0.1667, 0.1613], ["Si", 0.3333, 0.5, 0.1613], ["Si", 0.5, 0.8333, 0.1613], ["Si", 0.5, 0.3333, 0.1613], ["Si", 0.6667, 0.6667, 0.1613], ["Si", 0.8333, 0.0, 0.1613], ["Si", 0.6667, 0.1667, 0.1613], ["Si", 0.8333, 0.5, 0.1613], ["Si", 0.0, 0.8333, 0.1613], ["Si", 0.0, 0.3333, 0.1613], ["C", 1.0, 0.5, 0.1746], ["C", 0.1667, 0.8333, 0.1746], ["C", 0.0, 0.0, 0.1746], ["C", 0.1667, 0.3333, 0.1746], ["C", 0.3333, 0.6667, 0.1746], ["C", 0.3333, 0.1667, 0.1746], ["C", 0.5, 0.5, 0.1746], ["C", 0.6667, 0.8333, 0.1746], ["C", 0.5, 1.0, 0.1746], ["C", 0.6667, 0.3333, 0.1746], ["C", 0.8333, 0.6667, 0.1746], ["C", 0.8333, 0.1667, 0.1746], ["Si", 1.0, 0.5, 0.215], ["Si", 0.1667, 0.8333, 0.215], ["Si", 0.0, 0.0, 0.215], ["Si", 0.1667, 0.3333, 0.215], ["Si", 0.3333, 0.6667, 0.215], ["Si", 0.3333, 0.1667, 0.215], ["Si", 0.5, 0.5, 0.215], ["Si", 0.6667, 0.8333, 0.215], ["Si", 0.5, 1.0, 0.215], ["Si", 0.6667, 0.3333, 0.215], ["Si", 0.8333, 0.6667, 0.215], ["Si", 0.8333, 0.1667, 0.215], ["C", 0.1667, 0.6667, 0.2285], ["C", 0.3333, 0.0, 0.2285], ["C", 0.1667, 0.1667, 0.2285], ["C", 0.3333, 0.5, 0.2285], ["C", 0.5, 0.8333, 0.2285], ["C", 0.5, 0.3333, 0.2285], ["C", 0.6667, 0.6667, 0.2285], ["C", 0.8333, 0.0, 0.2285], ["C", 0.6667, 0.1667, 0.2285], ["C", 0.8333, 0.5, 0.2285], ["C", 0.0, 0.8333, 0.2285], ["C", 0.0, 0.3333, 0.2285], ["H", 0.1667, 0.6667, 0.2514], ["H", 0.3333, 0.0, 0.2514], ["H", 0.1667, 0.1667, 0.2514], ["H", 0.3333, 0.5, 0.2514], ["H", 0.5, 0.8333, 0.2514], ["H", 0.5, 0.3333, 0.2514], ["H", 0.6667, 0.6667, 0.2514], ["H", 0.8333, 0.0, 0.2514], ["H", 0.6667, 0.1667, 0.2514], ["H", 0.8333, 0.5, 0.2514], ["H", 0.0, 0.8333, 0.2514], ["H", 0.0, 0.3333, 0.2514], ["O", 0.051, 0.6542, 0.9121], ["O", 0.0631, 0.2665, 0.8454], ["Y", 0.9244, 0.3853, 0.8253], ["Y", 0.9469, 0.0296, 0.8357], ["Ga", 0.3387, 0.7879, 0.6509], ["N", 0.7124, 0.6312, 0.8488], ["O", 0.9752, 0.2218, 0.6829], ["Y", 0.2129, 0.3118, 0.8853], ["Y", 0.7823, 0.0131, 0.7687], ["O", 0.9355, 0.7181, 0.7628], ["O", 0.8364, 0.6814, 0.6196], ["O", 0.3261, 0.1659, 0.9677], ["Ga", 0.4365, 0.8919, 0.7755], ["Ga", 0.9884, 0.309, 0.9474], ["O", 0.9808, 0.6797, 0.7071], ["Y", 0.8827, 0.6818, 0.8074], ["N", 0.4889, 0.8704, 0.8142], ["Y", 0.9669, 0.7336, 0.8777], ["O", 0.4552, 0.1668, 0.6745], ["Ga", 0.8173, 0.1636, 0.8885], ["O", 0.4941, 0.4976, 0.964], ["O", 0.0766, 0.9447, 0.8563], ["O", 0.8302, 0.325, 0.8686], ["O", 0.685, 0.8462, 0.6223], ["Y", 0.4827, 0.4119, 0.7601], ["Y", 0.2936, 0.0764, 0.8342], ["O", 0.3411, 0.669, 0.6216], ["O", 0.8823, 0.9472, 0.7357], ["N", 0.6351, 0.1121, 0.908], ["N", 0.0608, 0.991, 0.6831], ["O", 0.541, 0.157, 0.847], ["Y", 0.1181, 0.6881, 0.7473], ["N", 0.4465, 0.7676, 0.6809], ["O", 0.3457, 0.2868, 0.8495], ["N", 0.1789, 0.8075, 0.6593], ["N", 0.8111, 0.727, 0.912], ["Ga", 0.1547, 0.6681, 0.9454], ["O", 0.9874, 0.239, 0.9098], ["O", 0.496, 0.5113, 0.8005], ["Ga", 0.6262, 0.0444, 0.8323], ["O", 0.9237, 0.2269, 0.7484], ["O", 0.8363, 0.3968, 0.6705], ["N", 0.1286, 0.4851, 0.7927], ["O", 0.3508, 0.2151, 0.6185], ["O", 0.6761, 0.1016, 0.6902], ["O", 0.7203, 0.6275, 0.6774], ["Y", 0.2309, 0.0581, 0.7677], ["O", 0.1791, 0.3486, 0.6191], ["Y", 0.2307, 0.0358, 0.6485], ["Y", 0.6, 0.5808, 0.8928], ["O", 0.3584, 0.7479, 0.7453], ["N", 0.618, 0.3883, 0.9028], ["Y", 0.3561, 0.5818, 0.7129], ["N", 0.3331, 0.6757, 0.9588], ["Y", 0.8895, 0.0079, 0.6499], ["N", 0.9933, 0.4832, 0.9609], ["Y", 0.472, 0.9598, 0.7108], ["O", 0.3445, 0.5727, 0.8407], ["O", 0.5, 0.5127, 0.6179], ["O", 0.1646, 0.8252, 0.9647], ["Ga", 0.6395, 0.2534, 0.8817], ["O", 0.8198, 0.154, 0.9644], ["O", 0.7502, 0.0197, 0.8589], ["Y", 0.9162, 0.6229, 0.6556], ["O", 0.6661, 0.3476, 0.6203], ["N", 0.8429, 0.1741, 0.6249], ["Y", 0.8214, 0.5176, 0.9345], ["Ga", 0.3422, 0.5089, 0.9469], ["Y", 0.5775, 0.7124, 0.8248], ["Ga", 0.3415, 0.3669, 0.6381], ["Y", 0.6532, 0.2446, 0.7739], ["O", 0.1346, 0.0981, 0.8057], ["N", 0.7696, 0.4421, 0.8032], ["Y", 0.8117, 0.724, 0.7247], ["O", 0.6869, 0.829, 0.9645], ["N", 0.2408, 0.3033, 0.7507], ["Ga", 0.8563, 0.8274, 0.9459], ["O", 0.3685, 0.5043, 0.908], ["O", 0.6616, 0.3393, 0.9646], ["Y", 0.5598, 0.6694, 0.6535], ["O", 0.5618, 0.5824, 0.728], ["O", 0.796, 0.8685, 0.8037], ["N", 0.9986, 0.9965, 0.9628], ["N", 0.3812, 0.4377, 0.6749], ["Y", 0.0593, 0.1443, 0.7152], ["O", 0.0056, 0.5298, 0.6202], ["O", 0.245, 0.9282, 0.7278], ["Y", 0.5595, 0.3926, 0.6907], ["Y", 0.2485, 0.3688, 0.8138], ["Y", 0.4833, 0.2005, 0.9347], ["Ga", 0.1114, 0.3833, 0.7582], ["Y", 0.8372, 0.2925, 0.7103], ["O", 0.0322, 0.6453, 0.8375], ["Y", 0.64, 0.1737, 0.6479], ["O", 0.4921, 0.0255, 0.9656], ["O", 0.8355, 0.6663, 0.9677], ["O", 0.2591, 0.1745, 0.9131], ["Y", 0.0147, 0.3649, 0.6464], ["Y", 0.6086, 0.9567, 0.9413], ["O", 0.6465, 0.3525, 0.7324], ["Ga", 0.124, 0.8636, 0.6955], ["O", 0.4689, 0.9834, 0.6225], ["O", 0.2426, 0.861, 0.7875], ["N", 0.4364, 0.2072, 0.7891], ["N", 0.5914, 0.0278, 0.753], ["Ga", 0.164, 0.148, 0.9472], ["N", 0.1684, 0.3269, 0.961], ["O", 0.1121, 0.4918, 0.7254], ["Y", 0.2431, 0.686, 0.8207], ["N", 0.0434, 0.0134, 0.6213], ["O", 0.775, 0.1615, 0.8059], ["Y", 0.5818, 0.3978, 0.8298]]}, "structure_after_r2scan": {"lattice_angstrom": [[9.228, 5.328, 0.0], [-9.228, 5.328, 0.0], [0.0, 0.0, 46.834]], "sites_fractional": [["Si", 0.9978, 0.5034, 0.5859], ["Si", 0.1649, 0.835, 0.5781], ["Si", 0.0104, 0.0054, 0.5864], ["Si", 0.1679, 0.3364, 0.5837], ["Si", 0.338, 0.6681, 0.5863], ["Si", 0.3368, 0.1787, 0.5839], ["Si", 0.5028, 0.5039, 0.5832], ["Si", 0.6724, 0.837, 0.587], ["Si", 0.4959, 0.9966, 0.5871], ["Si", 0.668, 0.3376, 0.5866], ["Si", 0.8325, 0.6682, 0.5857], ["Si", 0.8343, 0.1656, 0.5884], ["C", 0.1697, 0.6689, 0.5726], ["C", 0.3333, 0.0048, 0.5726], ["C", 0.1696, 0.1721, 0.5706], ["C", 0.3344, 0.5032, 0.5711], ["C", 0.5027, 0.8351, 0.573], ["C", 0.5043, 0.3381, 0.5707], ["C", 0.6685, 0.6709, 0.5717], ["C", 0.838, 0.0021, 0.5731], ["C", 0.665, 0.1658, 0.5739], ["C", 0.8338, 0.5025, 0.5719], ["C", 0.9989, 0.8339, 0.571], ["C", 0.9994, 0.3361, 0.5728], ["Si", 0.167, 0.6662, 0.531], ["Si", 0.3337, 0.0013, 0.5309], ["Si", 0.1667, 0.1678, 0.531], ["Si", 0.3337, 0.5008, 0.5312], ["Si", 0.5016, 0.8338, 0.5322], ["Si", 0.5011, 0.3344, 0.5311], ["Si", 0.6671, 0.6675, 0.5316], ["Si", 0.8341, 0.0006, 0.5325], ["Si", 0.6668, 0.166, 0.5327], ["Si", 0.8327, 0.4996, 0.5318], ["Si", 0.9988, 0.833, 0.5307], ["Si", 0.9987, 0.3329, 0.5321], ["C", 0.1667, 0.5, 0.518], ["C", 0.3333, 0.8333, 0.518], ["C", 0.1667, 1.0, 0.518], ["C", 0.3333, 0.3333, 0.518], ["C", 0.5, 0.6667, 0.518], ["C", 0.5, 0.1667, 0.518], ["C", 0.6667, 0.5, 0.518], ["C", 0.8333, 0.8333, 0.518], ["C", 0.6667, 1.0, 0.518], ["C", 0.8333, 0.3333, 0.518], ["C", 0.0, 0.6667, 0.518], ["C", 0.0, 0.1667, 0.518], ["Si", 0.1667, 0.5, 0.4776], ["Si", 0.3333, 0.8333, 0.4776], ["Si", 0.1667, 1.0, 0.4776], ["Si", 0.3333, 0.3333, 0.4776], ["Si", 0.5, 0.6667, 0.4776], ["Si", 0.5, 0.1667, 0.4776], ["Si", 0.6667, 0.5, 0.4776], ["Si", 0.8333, 0.8333, 0.4776], ["Si", 0.6667, 1.0, 0.4776], ["Si", 0.8333, 0.3333, 0.4776], ["Si", 0.0, 0.6667, 0.4776], ["Si", 0.0, 0.1667, 0.4776], ["C", 0.1667, 0.6667, 0.4641], ["C", 0.3333, 0.0, 0.4641], ["C", 0.1667, 0.1667, 0.4641], ["C", 0.3333, 0.5, 0.4641], ["C", 0.5, 0.8333, 0.4641], ["C", 0.5, 0.3333, 0.4641], ["C", 0.6667, 0.6667, 0.4641], ["C", 0.8333, 0.0, 0.4641], ["C", 0.6667, 0.1667, 0.4641], ["C", 0.8333, 0.5, 0.4641], ["C", 0.0, 0.8333, 0.4641], ["C", 0.0, 0.3333, 0.4641], ["Si", 0.1667, 0.6667, 0.4238], ["Si", 0.3333, 0.0, 0.4238], ["Si", 0.1667, 0.1667, 0.4238], ["Si", 0.3333, 0.5, 0.4238], ["Si", 0.5, 0.8333, 0.4238], ["Si", 0.5, 0.3333, 0.4238], ["Si", 0.6667, 0.6667, 0.4238], ["Si", 0.8333, 0.0, 0.4238], ["Si", 0.6667, 0.1667, 0.4238], ["Si", 0.8333, 0.5, 0.4238], ["Si", 0.0, 0.8333, 0.4238], ["Si", 0.0, 0.3333, 0.4238], ["C", 1.0, 0.5, 0.4105], ["C", 0.1667, 0.8333, 0.4105], ["C", 0.0, 0.0, 0.4105], ["C", 0.1667, 0.3333, 0.4105], ["C", 0.3333, 0.6667, 0.4105], ["C", 0.3333, 0.1667, 0.4105], ["C", 0.5, 0.5, 0.4105], ["C", 0.6667, 0.8333, 0.4105], ["C", 0.5, 1.0, 0.4105], ["C", 0.6667, 0.3333, 0.4105], ["C", 0.8333, 0.6667, 0.4105], ["C", 0.8333, 0.1667, 0.4105], ["Si", 1.0, 0.5, 0.3701], ["Si", 0.1667, 0.8333, 0.3701], ["Si", 0.0, 0.0, 0.3701], ["Si", 0.1667, 0.3333, 0.3701], ["Si", 0.3333, 0.6667, 0.3701], ["Si", 0.3333, 0.1667, 0.3701], ["Si", 0.5, 0.5, 0.3701], ["Si", 0.6667, 0.8333, 0.3701], ["Si", 0.5, 1.0, 0.3701], ["Si", 0.6667, 0.3333, 0.3701], ["Si", 0.8333, 0.6667, 0.3701], ["Si", 0.8333, 0.1667, 0.3701], ["C", 0.1667, 0.6667, 0.3566], ["C", 0.3333, 0.0, 0.3566], ["C", 0.1667, 0.1667, 0.3566], ["C", 0.3333, 0.5, 0.3566], ["C", 0.5, 0.8333, 0.3566], ["C", 0.5, 0.3333, 0.3566], ["C", 0.6667, 0.6667, 0.3566], ["C", 0.8333, 0.0, 0.3566], ["C", 0.6667, 0.1667, 0.3566], ["C", 0.8333, 0.5, 0.3566], ["C", 0.0, 0.8333, 0.3566], ["C", 0.0, 0.3333, 0.3566], ["H", 0.1667, 0.6667, 0.3338], ["H", 0.3333, 0.0, 0.3338], ["H", 0.1667, 0.1667, 0.3338], ["H", 0.3333, 0.5, 0.3338], ["H", 0.5, 0.8333, 0.3338], ["H", 0.5, 0.3333, 0.3338], ["H", 0.6667, 0.6667, 0.3338], ["H", 0.8333, 0.0, 0.3338], ["H", 0.6667, 0.1667, 0.3338], ["H", 0.8333, 0.5, 0.3338], ["H", 0.0, 0.8333, 0.3338], ["H", 0.0, 0.3333, 0.3338], ["Si", 0.9962, 0.4906, 0.9989], ["Si", 0.1635, 0.8286, 0.9992], ["Si", 0.9972, 0.9945, 0.999], ["Si", 0.1656, 0.3285, 0.9994], ["Si", 0.3313, 0.6662, 0.9973], ["Si", 0.3304, 0.1632, 0.0021], ["Si", 0.4992, 0.497, 0.9991], ["Si", 0.6703, 0.829, 0.9998], ["Si", 0.4958, 0.0017, 0.0009], ["Si", 0.6637, 0.3301, 0.0002], ["Si", 0.8333, 0.6626, 0.0022], ["Si", 0.8279, 0.1592, 0.0], ["C", 0.1642, 0.6615, 0.0123], ["C", 0.3288, 0.9956, 0.0141], ["C", 0.1632, 0.163, 0.0135], ["C", 0.332, 0.4991, 0.012], ["C", 0.5002, 0.8322, 0.0113], ["C", 0.4986, 0.3314, 0.0137], ["C", 0.6648, 0.6622, 0.0137], ["C", 0.8318, 0.9957, 0.0135], ["C", 0.6646, 0.1645, 0.0136], ["C", 0.8324, 0.4948, 0.0134], ["C", 0.9995, 0.8308, 0.0138], ["C", 0.9976, 0.3267, 0.0129], ["Si", 0.1662, 0.6653, 0.053], ["Si", 0.3321, 0.9988, 0.054], ["Si", 0.1653, 0.1658, 0.0537], ["Si", 0.3328, 0.5001, 0.053], ["Si", 0.5, 0.8329, 0.053], ["Si", 0.5001, 0.3335, 0.0538], ["Si", 0.666, 0.6659, 0.0538], ["Si", 0.8332, 0.9992, 0.0536], ["Si", 0.6664, 0.1665, 0.0538], ["Si", 0.8334, 0.4988, 0.0537], ["Si", 0.0004, 0.8334, 0.0537], ["Si", 0.9998, 0.3322, 0.0534], ["C", 0.1667, 0.5, 0.0671], ["C", 0.3333, 0.8333, 0.0671], ["C", 0.1667, 1.0, 0.0671], ["C", 0.3333, 0.3333, 0.0671], ["C", 0.5, 0.6667, 0.0671], ["C", 0.5, 0.1667, 0.0671], ["C", 0.6667, 0.5, 0.0671], ["C", 0.8333, 0.8333, 0.0671], ["C", 0.6667, 1.0, 0.0671], ["C", 0.8333, 0.3333, 0.0671], ["C", 0.0, 0.6667, 0.0671], ["C", 0.0, 0.1667, 0.0671], ["Si", 0.1667, 0.5, 0.1075], ["Si", 0.3333, 0.8333, 0.1075], ["Si", 0.1667, 1.0, 0.1075], ["Si", 0.3333, 0.3333, 0.1075], ["Si", 0.5, 0.6667, 0.1075], ["Si", 0.5, 0.1667, 0.1075], ["Si", 0.6667, 0.5, 0.1075], ["Si", 0.8333, 0.8333, 0.1075], ["Si", 0.6667, 1.0, 0.1075], ["Si", 0.8333, 0.3333, 0.1075], ["Si", 0.0, 0.6667, 0.1075], ["Si", 0.0, 0.1667, 0.1075], ["C", 0.1667, 0.6667, 0.121], ["C", 0.3333, 0.0, 0.121], ["C", 0.1667, 0.1667, 0.121], ["C", 0.3333, 0.5, 0.121], ["C", 0.5, 0.8333, 0.121], ["C", 0.5, 0.3333, 0.121], ["C", 0.6667, 0.6667, 0.121], ["C", 0.8333, 0.0, 0.121], ["C", 0.6667, 0.1667, 0.121], ["C", 0.8333, 0.5, 0.121], ["C", 0.0, 0.8333, 0.121], ["C", 0.0, 0.3333, 0.121], ["Si", 0.1667, 0.6667, 0.1613], ["Si", 0.3333, 0.0, 0.1613], ["Si", 0.1667, 0.1667, 0.1613], ["Si", 0.3333, 0.5, 0.1613], ["Si", 0.5, 0.8333, 0.1613], ["Si", 0.5, 0.3333, 0.1613], ["Si", 0.6667, 0.6667, 0.1613], ["Si", 0.8333, 0.0, 0.1613], ["Si", 0.6667, 0.1667, 0.1613], ["Si", 0.8333, 0.5, 0.1613], ["Si", 0.0, 0.8333, 0.1613], ["Si", 0.0, 0.3333, 0.1613], ["C", 1.0, 0.5, 0.1746], ["C", 0.1667, 0.8333, 0.1746], ["C", 0.0, 0.0, 0.1746], ["C", 0.1667, 0.3333, 0.1746], ["C", 0.3333, 0.6667, 0.1746], ["C", 0.3333, 0.1667, 0.1746], ["C", 0.5, 0.5, 0.1746], ["C", 0.6667, 0.8333, 0.1746], ["C", 0.5, 1.0, 0.1746], ["C", 0.6667, 0.3333, 0.1746], ["C", 0.8333, 0.6667, 0.1746], ["C", 0.8333, 0.1667, 0.1746], ["Si", 1.0, 0.5, 0.215], ["Si", 0.1667, 0.8333, 0.215], ["Si", 0.0, 0.0, 0.215], ["Si", 0.1667, 0.3333, 0.215], ["Si", 0.3333, 0.6667, 0.215], ["Si", 0.3333, 0.1667, 0.215], ["Si", 0.5, 0.5, 0.215], ["Si", 0.6667, 0.8333, 0.215], ["Si", 0.5, 1.0, 0.215], ["Si", 0.6667, 0.3333, 0.215], ["Si", 0.8333, 0.6667, 0.215], ["Si", 0.8333, 0.1667, 0.215], ["C", 0.1667, 0.6667, 0.2285], ["C", 0.3333, 0.0, 0.2285], ["C", 0.1667, 0.1667, 0.2285], ["C", 0.3333, 0.5, 0.2285], ["C", 0.5, 0.8333, 0.2285], ["C", 0.5, 0.3333, 0.2285], ["C", 0.6667, 0.6667, 0.2285], ["C", 0.8333, 0.0, 0.2285], ["C", 0.6667, 0.1667, 0.2285], ["C", 0.8333, 0.5, 0.2285], ["C", 0.0, 0.8333, 0.2285], ["C", 0.0, 0.3333, 0.2285], ["H", 0.1667, 0.6667, 0.2514], ["H", 0.3333, 0.0, 0.2514], ["H", 0.1667, 0.1667, 0.2514], ["H", 0.3333, 0.5, 0.2514], ["H", 0.5, 0.8333, 0.2514], ["H", 0.5, 0.3333, 0.2514], ["H", 0.6667, 0.6667, 0.2514], ["H", 0.8333, 0.0, 0.2514], ["H", 0.6667, 0.1667, 0.2514], ["H", 0.8333, 0.5, 0.2514], ["H", 0.0, 0.8333, 0.2514], ["H", 0.0, 0.3333, 0.2514], ["O", 0.0487, 0.6394, 0.912], ["O", 0.0492, 0.2297, 0.8451], ["Y", 0.9108, 0.3469, 0.8257], ["Y", 0.9331, 0.9915, 0.8364], ["Ga", 0.3237, 0.7614, 0.6519], ["N", 0.699, 0.5959, 0.8488], ["O", 0.9647, 0.1964, 0.6829], ["Y", 0.2078, 0.303, 0.8836], ["Y", 0.7688, 0.9791, 0.7695], ["O", 0.9215, 0.6794, 0.763], ["O", 0.8355, 0.6777, 0.6198], ["O", 0.3255, 0.1629, 0.9673], ["Ga", 0.4227, 0.8561, 0.7762], ["Ga", 0.9858, 0.2994, 0.9472], ["O", 0.9715, 0.6537, 0.7065], ["Y", 0.8705, 0.644, 0.808], ["N", 0.4743, 0.8337, 0.8152], ["Y", 0.9537, 0.6983, 0.8772], ["O", 0.4461, 0.1483, 0.675], ["Ga", 0.8035, 0.1288, 0.8902], ["O", 0.494, 0.4969, 0.9641], ["O", 0.0627, 0.9008, 0.8543], ["O", 0.8141, 0.2846, 0.8683], ["O", 0.6785, 0.8349, 0.6225], ["Y", 0.4689, 0.3745, 0.7605], ["Y", 0.2811, 0.0408, 0.8338], ["O", 0.3414, 0.6609, 0.6214], ["O", 0.87, 0.9132, 0.7366], ["N", 0.6162, 0.0731, 0.9085], ["N", 0.0508, 0.9674, 0.683], ["O", 0.5248, 0.1193, 0.8479], ["Y", 0.1079, 0.6586, 0.7468], ["N", 0.4313, 0.7418, 0.6818], ["O", 0.3316, 0.251, 0.8492], ["N", 0.1688, 0.7885, 0.6589], ["N", 0.8034, 0.7116, 0.9116], ["Ga", 0.1494, 0.6585, 0.946], ["O", 0.9814, 0.2258, 0.9097], ["O", 0.4811, 0.4743, 0.8006], ["Ga", 0.6133, 0.0077, 0.8336], ["O", 0.9087, 0.1934, 0.7484], ["O", 0.8307, 0.3755, 0.671], ["N", 0.1153, 0.4462, 0.793], ["O", 0.3482, 0.202, 0.6188], ["O", 0.6644, 0.0794, 0.69], ["O", 0.709, 0.6025, 0.6776], ["Y", 0.2142, 0.0218, 0.7678], ["O", 0.1762, 0.3417, 0.6192], ["Y", 0.2263, 0.0203, 0.6488], ["Y", 0.5943, 0.556, 0.8932], ["O", 0.3446, 0.7115, 0.7466], ["N", 0.6198, 0.3662, 0.9029], ["Y", 0.3457, 0.5538, 0.7134], ["N", 0.3327, 0.6703, 0.9584], ["Y", 0.8838, 0.9919, 0.6493], ["N", 0.9937, 0.4771, 0.9613], ["Y", 0.463, 0.9365, 0.7108], ["O", 0.3258, 0.5284, 0.8419], ["O", 0.4954, 0.502, 0.6181], ["O", 0.1649, 0.8193, 0.9645], ["Ga", 0.6275, 0.2196, 0.8824], ["O", 0.8228, 0.1549, 0.965], ["O", 0.7396, 0.9853, 0.8601], ["Y", 0.9019, 0.5988, 0.6547], ["O", 0.6679, 0.3434, 0.621], ["N", 0.8383, 0.1625, 0.625], ["Y", 0.8178, 0.5055, 0.9359], ["Ga", 0.3385, 0.499, 0.9467], ["Y", 0.5627, 0.6736, 0.8249], ["Ga", 0.3366, 0.3526, 0.6377], ["Y", 0.639, 0.2091, 0.7746], ["O", 0.1181, 0.062, 0.8056], ["N", 0.754, 0.4042, 0.804], ["Y", 0.8006, 0.6911, 0.7252], ["O", 0.6844, 0.8272, 0.9642], ["N", 0.2256, 0.265, 0.7512], ["Ga", 0.8545, 0.8207, 0.945], ["O", 0.3679, 0.4978, 0.9078], ["O", 0.6583, 0.3316, 0.965], ["Y", 0.5546, 0.655, 0.6535], ["O", 0.5478, 0.5452, 0.7282], ["O", 0.7804, 0.8315, 0.8041], ["N", 0.9977, 0.9899, 0.9622], ["N", 0.3731, 0.4203, 0.6746], ["Y", 0.0414, 0.1123, 0.7156], ["O", 0.0024, 0.5153, 0.6207], ["O", 0.2328, 0.8974, 0.7277], ["Y", 0.5462, 0.3719, 0.6915], ["Y", 0.2328, 0.3262, 0.8131], ["Y", 0.4825, 0.1847, 0.9357], ["Ga", 0.098, 0.3491, 0.7581], ["Y", 0.8271, 0.2677, 0.7105], ["O", 0.0183, 0.6042, 0.8377], ["Y", 0.6352, 0.1613, 0.6479], ["O", 0.49, 0.0144, 0.9658], ["O", 0.8345, 0.6622, 0.9675], ["O", 0.2543, 0.1695, 0.9125], ["Y", 0.0093, 0.3479, 0.6473], ["Y", 0.5558, 0.8978, 0.9407], ["O", 0.6328, 0.3189, 0.7331], ["Ga", 0.1124, 0.8386, 0.695], ["O", 0.4664, 0.9813, 0.6218], ["O", 0.2278, 0.8238, 0.7876], ["N", 0.4201, 0.1696, 0.7895], ["N", 0.577, 0.9918, 0.7536], ["Ga", 0.1624, 0.1433, 0.9468], ["N", 0.1675, 0.3223, 0.961], ["O", 0.1008, 0.4603, 0.7256], ["Y", 0.2289, 0.6451, 0.8209], ["N", 0.0428, 0.0061, 0.6213], ["O", 0.76, 0.1235, 0.8066], ["Y", 0.5678, 0.3614, 0.8309]]}, "definitions": "The barrier for holes is the channel's valence edge less the insulator's, and that for electrons is the insulator's conduction edge less the channel's. By our own rule, the glass's valence edge passes over one filled level for every 20 anions, which in oxides usually puts it 0.2 to 0.7 eV under the highest, and with nitrogen can put it further. Its conduction edge passes over up to as many empty levels that are spread over fewer than ten atoms.", "run_times": ["r²SCAN and HSE06 on the channel's crystal (8 atoms): 8 s on 16 vCPUs (Intel Xeon).", "melt, quench and vibrations of the glass with PET-MAD, 6 runs (106 atoms): 894 to 1,851 s each on 4 vCPUs (AMD EPYC, Intel Xeon).", "r²SCAN relaxation of the glass in the DFT code, 6 runs (106 atoms): 203 to 1,067 s each on 16 vCPUs (Intel Xeon).", "levels of the glass in the DFT code, once with HSE06 and twice with dielectric-dependent PBE0, 6 runs (106 atoms): 398 to 721 s each on 16 vCPUs (Intel Xeon).", "melt and quench of the insulator on the channel with PET-MAD, 10 runs (280 atoms): 864 to 1,593 s each on 16 vCPUs (AMD EPYC, Intel Xeon).", "r²SCAN relaxation of the stack in the DFT code, 10 runs (376 atoms): 306 to 758 s each on 16 vCPUs (Intel Xeon)."]}